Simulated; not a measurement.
{"formula": "ScHfBi", "space_group": "I4/mmm", "property": "plasma frequency and Fermi velocity", "method": {"name": "r²SCAN", "program": "The DFT code and BoltzTraP2 26.3.1", "known_error": "In our tests on 28 metals, its plasma frequencies missed the measured ones by 13% in the median and were mostly too high, most of all in the magnets Fe and FeSn, at 1.7 and 2.6 times the measured."}, "notes": ["BoltzTraP2 interpolated the bands from 157 irreducible k-points. The sums over the Fermi surface are at 300 K, without spin–orbit coupling. The plasma frequency is Drude's, unscreened. All electrons are taken to have one mean free path λ, which isn't calculated. Correlations that make electrons heavier are left out."], "values": {"plasma_frequency_eV": 3.4, "rms_fermi_velocity_1e5_m_per_s": 3.33, "resistivity_times_mean_free_path_1e-16_ohm_m2": 15.2, "lowest_plasma_frequency_eV": 2.79, "highest_plasma_frequency_eV": 3.67, "resistivity_times_mean_free_path_along_best_axis_1e-16_ohm_m2": 13.3, "resistivity_times_mean_free_path_along_worst_axis_1e-16_ohm_m2": 21.4}, "structure": {"cell": {"a": 4.219, "c": 16.093}, "sites": [["Sc", "4e", 0, 0, 0.1703], ["Hf", "4c", 0, 0.5, 0], ["Bi", "4e", 0, 0, 0.3576]], "relaxed_in": "r²SCAN", "starting_structure": "a calculated one from the Alexandria database"}, "ground_state": {"method": "r²SCAN", "program": "dft", "energy_above_hull_meV_per_atom": 107, "magnetic_order": "none"}, "notes_on_the_results": {"notes": ["The plasma frequency is 3.67 eV in the ab plane and 2.79 along c, with a root mean square of 3.40. On their own k-mesh, these sums have 0.95 states per eV and atom at the Fermi level.", "The resistivity times λ is 13.3 × 10⁻¹⁶ Ω m² in the ab plane and 21.4 along c, with a harmonic mean of 15.2."]}, "run_times": {"this_property": ["r²SCAN single point with band energies, 2 runs (6 atoms, 400 k-points): 23 s (bands at 60 k-points) and 34 s (bands at 157 k-points) on 4 vCPUs (Intel Xeon).", "r²SCAN single point with band energies (6 atoms, 400 k-points, bands at 320 k-points): 18 s on 16 vCPUs (Intel Xeon).", "BoltzTraP2, band interpolation and Boltzmann transport, 2 runs (6 atoms, 6 bands): 3 s (60 irreducible k-points) and 3 s (157 irreducible k-points) on 4 vCPUs (AMD EPYC).", "Together these used 9.0 vCPU-minutes."]}}